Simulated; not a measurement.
{"formula": "Cs4K3LiBr8", "space_group": "R-3m", "property": "refractive index and optical absorption", "method": {"name": "r²SCAN+rVV10 by independent particles, moved to HSE06's gap, without excitons, local fields, phonons or spin–orbit coupling", "program": "dft", "known_error": "In our tests on 54 crystals with direct gaps over 1.2 eV, it missed the refractive index measured below the gap by 3% on average, while Abbe numbers were about a quarter too high, and absorption near the edge was often only half the measured."}, "notes": ["The onsets rest on HSE06's gap, which is too narrow in such halides, and leave out excitons, which lower a real edge and so take back part of that error. In our tests on five, that gap lay from 1.5 eV under the measured edge of absorption to 0.3 above it.", "The remaining notes are on the crystal's structure and ground state.", "The gap of a halide in r²SCAN+rVV10 is typically 25 to 35% too narrow, by our tests."], "caution": "Some of these results are doubtful; see the notes after them.", "values": {"refractive_index_at_long_wavelengths": 1.65, "electronic_permittivity": 2.71, "refractive_index_at_589_nm": 1.67, "refractive_index_at_589_nm_by_polarisation": {"across c": 1.67, "along c": 1.68}, "birefringence_at_long_wavelengths": 0.008, "birefringence_at_589_nm": 0.009, "abbe_number": 37, "onset_of_direct_absorption_at_1_per_μm_eV": 5.38, "onset_above_band_gap_eV": 0.04, "onset_of_direct_absorption_at_10_per_μm_eV": 6.15, "direct_absorption_at_589_nm_per_μm": 0, "efficiency_of_an_ideal_solar_cell_0.5_μm_thick_by_direct_absorption_percent": 0.0}, "structure": {"cell": {"a": 9.437, "c": 23.997}, "sites": [["Cs", "3a", 0, 0, 0], ["Cs", "9e", 0.5, 0, 0], ["K", "9d", 0.5, 0, 0.5], ["Li", "3b", 0, 0, 0.5], ["Br", "6c", 0, 0, 0.2401], ["Br", "18h", 0.1568, 0.8432, 0.5696]], "relaxed_in": "r²SCAN+rVV10", "starting_structure": "a calculated one from the Alexandria database"}, "ground_state": {"method": "r²SCAN+rVV10", "program": "dft", "energy_above_hull_meV_per_atom": 68, "magnetic_order": "none"}, "notes_on_the_results": {"notes": ["Every transition is moved up by 0.66 eV, which makes the least direct gap 5.34 eV, as in HSE06. That is also its band gap. The calculated cell is nearly 4 copies of a smaller one, whose bands it folds together, so the least direct gap here may be an indirect gap of that smaller cell.", "The transition across r²SCAN+rVV10's least direct gap, at Γ in this cell's folded zone, is allowed: its Kane energy 2|p|²/m is 2.33 eV, as a mean over polarisations (0.00 across c and 7.0 along c). Another strong transition lies only 0.04 eV higher, and isn't counted.", "The polarisations' onsets lie close together: their spread, from where one reaches 1 per μm to where all do, is 0.05 eV.", "Up to 12 eV, the mean ε₂, smoothed by 0.1 eV, has peaks of 3.4 at 8.1 eV and 4.1 at 9.9 eV.", "Spin–orbit coupling, which is left out, narrows the band gap by 0.16 eV, and may move the onsets by as much.", "The remaining notes are on the crystal's structure and ground state.", "The crystal's relaxation began in space group C2/m with 16 atoms in the primitive cell, and ended within 0.03 Å of the higher symmetry of space group R-3m."]}, "run_times": {"this_property": ["HSE06 single point (16 atoms, 2×2×2 k-mesh): 11 s on 16 vCPUs (Intel Xeon).", "r²SCAN+rVV10 single point with independent-particle optics (16 atoms, 3×3×3 k-mesh, 165 bands, k·p interpolation between the k-points): 1.8 min on 4 vCPUs (Intel Xeon).", "r²SCAN+rVV10 single point with independent-particle optics (16 atoms, 3×3×3 k-mesh, 1 k-point for the optics, 55 empty bands): 68 s on 4 vCPUs (Intel Xeon).", "Together these used 15 vCPU-minutes."]}}